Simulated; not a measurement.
{"formula": "Ni2CoSe4", "space_group": "Imma", "property": "electric field gradients and quadrupole couplings", "method": {"name": "r²SCAN", "program": "our DFT code", "known_error": "In our tests on 74 crystals, 83 quadrupole couplings of various elements lay typically 10% from the measured ones, and within 25% four times in five, though small ones can be far off."}, "notes": ["The gradients are for atoms at rest. Vzz is the tensor's principal value of largest size. A coupling is the size of eQVzz/h, for the isotope's tabulated quadrupole moment Q (Stone, IAEA, INDC(NDS)-0833, 2021). A site's number counts its element's sites in the structure's order."], "caution": "Some of these results are doubtful; see the notes after them.", "structure": {"cell": {"a": 6.943, "b": 7.022, "c": 9.865}, "sites": [["Ni", "4a", 0, 0, 0], ["Ni", "4e", 0, 0.25, 0.626], ["Co", "4c", 0.25, 0.25, 0.25], ["Se", "8h", 0, 0.0205, 0.2429], ["Se", "8i", 0.2345, 0.25, 0.0101]], "relaxed_in": "r²SCAN", "starting_structure": "a guess, made by putting other elements into another crystal's structure, and relaxing or resizing it with learned potentials"}, "values": {"sites": {"Ni1": {"Vzz_1e21_V_per_m2": -2.34, "asymmetry": 0.01, "isotope": "61Ni", "quadrupole_coupling_size_MHz": 9.17, "highest_NQR_line_MHz": 4.59}, "Ni2": {"Vzz_1e21_V_per_m2": -0.97, "asymmetry": 0.93, "isotope": "61Ni", "quadrupole_coupling_size_MHz": 3.8, "highest_NQR_line_MHz": 2.16}, "Co": {"Vzz_1e21_V_per_m2": -2.73, "asymmetry": 0.19, "Vzz_axis": "at 51° to its shortest bond (to Se)", "isotope": "59Co", "quadrupole_coupling_size_MHz": 27.8, "highest_NQR_line_MHz": 5.93}, "Se1": {"Vzz_1e21_V_per_m2": 6.33, "asymmetry": 0.14}, "Se2": {"Vzz_1e21_V_per_m2": -5.72, "asymmetry": 0.19}}}, "ground_state": {"method": "r²SCAN", "program": "our DFT code", "energy_above_hull_meV_per_atom": 0, "magnetic_order": "none"}, "notes_on_the_results": {"notes": ["By Löwdin's projections, Co's d orbitals hold 7.84 electrons, and dxy + dx²−y² − (dxz + dyz)/2 − dz² is −0.07, with z along the axis of Vzz. These counts move charge from anions to cations, so they compare only between sites with like neighbours, and to about 0.03 electron. A positive imbalance makes Vzz more positive, but uneven p orbitals, which aren't counted, often outweigh it.", "The gradient at Ni1 and Ni2 is less sure than the known error says. In our repeats of gradients over 0.3 × 10²¹ V/m² that passed our other checks, our DFT code's and VASP's sizes differed by over a quarter at 17 of 48 sites of Ni and 12 of 44 of Ir, against 4% of all others.", "At Ni1, Ni2, Se1 and Se2, a coarser mesh of k-points may change the gradient by up to a quarter, or by 0.04 × 10²¹ V/m² where it is small.", "Where the asymmetry is near 1, Vzz's sign and axis say little.", "The remaining notes are on the crystal's structure and ground state.", "Learned potentials relaxed some other structures of this formula and put them higher, and DFT didn't calculate them, so one may still be lower."]}, "run_times": {"this_property": ["Our DFT code, r²SCAN single point with electric field gradients, 2 runs (14 atoms): 7 s (7×7×7 k-mesh) and 30 s (9×9×9 k-mesh) on 16 vCPUs.", "Our DFT code, r²SCAN single point (14 atoms, 7×7×7 k-mesh): 29 s on 16 vCPUs (Intel Xeon).", "Together these used 18 vCPU-minutes."]}}